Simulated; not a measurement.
{"formula": "K5CmO5", "space_group": "C2/m", "property": "band gap", "method": {"name": "HSE06, without phonons or spin–orbit coupling, but for the values that name the coupling", "program": "dft", "known_error": "We have no test on such magnets, and in our tests on four magnetic dioxides of actinides HSE06 missed the measured gap by 0.3 eV on average."}, "notes": ["Whether the gap is direct is judged in the zone of the magnetic cell, which is twice as large as the crystal's primitive cell and folds its bands.", "That is with the moments along c, and is only an estimate, since a magnet's band edges may be other states in the two methods.", "The remaining notes are on the crystal's structure and ground state.", "Nearly all the compounds of Cm from which the hull is built are copies of like elements' compounds, so a missing competing phase is likelier than usual.", "A partly filled 5f shell has several states in r²SCAN, and a calculation can end in one that is up to 0.1 eV per atom above the lowest, with another gap and another ranking of the magnetic orders.", "The ground state's moments on curium are the spins alone, without the orbital moments that spin–orbit coupling brings. The real moments on curium, and their order, may be quite different, or they may vanish.", "r²SCAN puts the filled 5f levels of curium too high and the empty ones too low, so the real gap may be much wider than r²SCAN's, as it was by 1.5 to 2 eV in our tests of three dioxides.", "r²SCAN can choose the wrong magnetic order, or give one to a crystal that really has none."], "values": {"band_gap_eV": 1.57, "gap_type": "direct", "least_direct_gap_eV": 1.57, "band_gap_with_spin_orbit_eV": 1.62}, "structure": {"cell": {"a": 12.085, "b": 5.108, "c": 7.242, "beta": 109.86}, "sites": [["K", "2a", 0, 0, 0], ["K", "4i", 0.3066, 0, 0.1934], ["K", "4i", 0.3304, 0, 0.6573], ["Cm", "2c", 0, 0, 0.5], ["O", "2d", 0, 0.5, 0.5], ["O", "4i", 0.1274, 0, 0.3649], ["O", "4i", 0.1343, 0, 0.7803]], "relaxed_in": "r²SCAN", "starting_structure": "a guess, made by putting other elements into a known structure and scaling its cell"}, "ground_state": {"method": "r²SCAN", "program": "dft", "energy_above_hull_meV_per_atom": 0, "band_gap_eV": 0.69, "band_gap_with_spin_orbit_eV": 0.74, "magnetic_order": "antiferromagnetic"}, "notes_on_the_results": {"notes": ["The gap with spin–orbit coupling is HSE06's, plus the 0.05 eV that the coupling adds to the gap in r²SCAN on this structure."]}, "run_times": {"this_property": ["HSE06 single point with band energies (22 atoms, 24 k-points, bands at 4 k-points, spin-polarised): 11 min on 16 vCPUs (Intel Xeon).", "PBEsol+U single point, 6 runs (22 atoms, 8 k-points, spin-polarised): 23 to 30 s each on 4 vCPUs (Intel Xeon), summing to 2.7 min.", "PBEsol+U search for the lowest filling of the orbitals (22 atoms, 8 k-points, spin-polarised, light settings): 60 s on 4 vCPUs (Intel Xeon).", "HSE06 single point (22 atoms, 24 k-points, spin-polarised): 11 min on 16 vCPUs (Intel Xeon).", "Together these used 6.3 vCPU-hours."]}}